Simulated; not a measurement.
{"formula": "InGaSeS", "space_group": "P-3m1", "property": "lattice thermal conductivity", "of": {"temperature_K": 600}, "method": {"name": "the phonons' Boltzmann equation with three-phonon, four-phonon and isotope scattering, and wave-like tunnelling between branches, on forces from r²SCAN+rVV10", "program": "The DFT code, phono3py 4.13 and FourPhonon 1.3, with our own scripts for the force constants", "known_error": "In our test of r²SCAN+rVV10 near 300 K on 14 crystals of layers or chains, and none of molecules, it was typically a factor of 1.4 from the measured value, and mostly too high."}, "notes": ["The crystal is taken as perfectly ordered, and any mixing of its elements on one kind of site, as in a solid solution, would usually lower the conductivity, and greatly if their masses differ widely.", "The conductivity is a mean over directions, for the perfect lattice as it is at 0 K, whether or not that survives to this temperature.", "The force constants were fitted to the forces in 108 randomly displaced supercells, with Born charges found by perturbation theory with r²SCAN.", "Across weak bonds the value is the least sure: in three layered crystals, other random supercells moved it by 11 to 24%, and the ratio of the best direction to the worst by up to 37%.", "The strongest bonds set the cubic forces' share, which says little of a loosely held atom.", "The carriers' medians are weighted by the heat that each mode carries, and that of the free path needn't be the product of the other two. These medians follow whichever modes still carry the heat, so more scattering can raise them.", "The carriers' speed along a direction is only its part that way, and the figures that name no direction are of the mean.", "Branches are counted from the lowest at each wavevector.", "The phonons' mesh has 1,445 wavevectors, and a listed mode's share of the heat is that of all its equivalent wavevectors together. The modes nearest Γ also stand for the longer waves that the mesh misses, so their shares, and those of the lowest frequencies, depend on the mesh. The four-phonon rates are sampled at random, so the lifetime and share of a mode that is scattered mostly that way can be far off.", "Tunnelling between branches is in the conductivity, and is left out of the shares of the heat and of the medians.", "The grains' walls are taken to scatter every phonon. The values by axis within one grain include tunnelling.", "Wavevectors q are in the reciprocal axes of the conventional cell.", "The remaining notes are on the crystal's structure and ground state.", "The gap in r²SCAN+rVV10 is typically 20 to 30% too narrow, by our tests."], "values": {"conductivity_W_per_m_K": 6.0, "conductivity_by_axis_W_per_m_K": {"a": 8.6, "b": 8.6, "c": 0.76}, "isotopically_pure_conductivity_W_per_m_K": 6.0, "conductivity_in_100_nm_grains_W_per_m_K": 3.9, "conductivity_by_axis_within_one_100_nm_grain_W_per_m_K": {"a": 5.7, "b": 5.7, "c": 0.44}, "frequency_below_which_heat_is_carried_in_100_nm_grains_cm-1": {"50%": 61, "90%": 103}, "percent_of_heat_by_the_lowest_three_branches_in_100_nm_grains": 30, "lattice_thermal_diffusivity_mm2_per_s": 3.7, "isochoric_heat_capacity_MJ_per_m3_K": 1.59, "heat_carriers": {"median_free_path_nm": 35, "median_speed_km_per_s": 1.9, "median_lifetime_ps": 16, "percent_of_heat_capacity_that_carries_half_the_heat": 2.8}, "heat_carriers_along_the_best_direction": {"median_speed_km_per_s": 1.6, "median_lifetime_ps": 15, "percent_of_heat_capacity_that_carries_half_the_heat": 1.9}, "heat_carriers_along_the_worst_direction": {"median_speed_km_per_s": 1.2, "median_lifetime_ps": 42, "percent_of_heat_capacity_that_carries_half_the_heat": 0.14}, "frequency_below_which_heat_is_carried_cm-1": {"50%": 52, "90%": 97}, "percent_of_heat_by_frequency_cm-1": {"0 to 20": 10, "20 to 40": 26, "40 to 60": 21, "60 to 80": 18, "80 to 100": 16, "100 to 120": 6, "over 120": 3}, "percent_of_heat_by_branch": {"1": 12, "2": 12, "3": 10, "4": 16, "5": 13, "6": 9, "7 to 24": 28}, "modes_that_carry_the_most_heat": [{"branch": 4, "at": "q = (1/17, 0, 0)", "equivalent_wavevectors": 6, "frequency_cm-1": 25, "speed_km_per_s": 4.1, "lifetime_ps": 87, "percent_of_heat": 4.3}, {"branch": 2, "at": "q = (1/17, 0, 0)", "equivalent_wavevectors": 6, "frequency_cm-1": 15, "speed_km_per_s": 2.4, "lifetime_ps": 140, "percent_of_heat": 2.4}, {"branch": 4, "at": "q = (0, 1/17, 1/5)", "equivalent_wavevectors": 6, "frequency_cm-1": 26, "speed_km_per_s": 3.9, "lifetime_ps": 56, "percent_of_heat": 2.1}, {"branch": 4, "at": "q = (1/17, 0, 1/5)", "equivalent_wavevectors": 6, "frequency_cm-1": 26, "speed_km_per_s": 4.0, "lifetime_ps": 53, "percent_of_heat": 2.0}, {"branch": 5, "at": "q = (1/17, 1/17, 1/5)", "equivalent_wavevectors": 12, "frequency_cm-1": 43, "speed_km_per_s": 3.6, "lifetime_ps": 26, "percent_of_heat": 1.3}, {"branch": 2, "at": "q = (1/17, 0, 1/5)", "equivalent_wavevectors": 6, "frequency_cm-1": 16, "speed_km_per_s": 2.3, "lifetime_ps": 92, "percent_of_heat": 1.2}, {"branch": 2, "at": "q = (1/17, 1/17, 1/5)", "equivalent_wavevectors": 12, "frequency_cm-1": 26, "speed_km_per_s": 2.5, "lifetime_ps": 42, "percent_of_heat": 1.0}, {"branch": 1, "at": "q = (1/17, 0, 0)", "equivalent_wavevectors": 6, "frequency_cm-1": 9, "speed_km_per_s": 1.8, "lifetime_ps": 76, "percent_of_heat": 0.9}], "heat_capacity_weighted_anharmonic_linewidth_percent_of_frequency": 1.5, "cubic_forces_at_classical_thermal_displacements_percent_of_harmonic": 25, "four_phonon_percent_of_heat_carrying_phonons_scattering": 22, "tunnelling_percent_of_conductivity": 1}, "structure": {"cell": {"a": 3.807, "c": 16.26}, "sites": [["In", "2d", "1/3", "2/3", 0.1681], ["Ga", "2d", "1/3", "2/3", 0.329], ["Se", "2d", "1/3", "2/3", 0.6008], ["S", "2d", "1/3", "2/3", 0.9059]], "relaxed_in": "r²SCAN+rVV10", "starting_structure": "a calculated one, made by putting other elements into a structure from the Materials Project or the Crystallography Open Database and relaxing it with the learned potential PET-OMat"}, "ground_state": {"method": "r²SCAN+rVV10", "program": "dft", "energy_above_hull_meV_per_atom": 41, "magnetic_order": "none"}, "notes_on_the_results": {"notes": ["The conductivity would be 37% higher without four-phonon scattering, and 10% lower in the relaxation-time approximation.", "Our own correction for the longest sound waves, which phono3py's mesh samples poorly, gives 7% of the conductivity.", "By the fitted force constants, the lowest optical mode at Γ is 20 cm⁻¹, moving the atoms mostly perpendicular to c, with 38% of its kinetic energy on In, 27% on Se, 24% on Ga and 10% on S; and the lowest mode of the waves that double the cell, at A, is 12 cm⁻¹, moving the atoms mostly perpendicular to c, with 34% of its kinetic energy on In, 30% on Se and 27% on Ga. Under 40 cm⁻¹ the fit can be off by tens of cm⁻¹, and can hide a weak instability. A mode can be low because its atoms are heavy, so these shares needn't show which atom is held most loosely.", "A separate calculation of its harmonic spectrum, by frozen waves, found no imaginary mode at its own wavevectors."]}, "run_times": {"this_property": ["Drawing of randomly displaced supercells: 1 s on 4 vCPUs (AMD EPYC).", "r²SCAN+rVV10 single point, 88 runs: from 7 s (40 atoms, 5 k-points) to 23 s (40 atoms, 24 k-points) on 16 vCPUs (AMD EPYC), summing to 14 min.", "r²SCAN+rVV10 single point, 24 runs (24 atoms): from 14 s (9 k-points) to 17 s (10 k-points) on 4 vCPUs (AMD EPYC), summing to 6.3 min.", "r²SCAN DFPT permittivity and Born charges with their ground state (8 atoms, 144 k-points, 432-point k-mesh for the density and further k-points of its own for the field's response): 35 s on 16 vCPUs (Intel Xeon).", "phono3py and FourPhonon, phonon Boltzmann transport with three-phonon scattering and randomly sampled four-phonon processes, after a fit of force constants to given forces (8 atoms, 1,445 three-phonon q-points): 5.1 min on 16 vCPUs (AMD EPYC).", "Together these used 5.6 vCPU-hours."]}}